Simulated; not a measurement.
{"material": "monolayer HfSe₂ on Pd(110)", "family": "contacts to monolayer semiconductors", "design": {"channel": "HfSe2", "contact": "Pd", "face": "(110)"}, "system": "monolayer HfSe₂ on Pd(110)", "channel": "HfSe₂", "contact": "Pd", "contact_structure": "fcc", "contact_face": "(110)", "method": "One unstrained sheet on a slab of the contact, relaxed in r²SCAN+rVV10 by our DFT code, with 0.1 eV of Gaussian smearing, from a structure that the learned potential PET-MAD had chosen and relaxed. The free sheet's HSE06 band edges, with spin–orbit shifts from r²SCAN in VASP, are placed by the electrostatic potential at the sheet's innermost atoms. The values are the cells' weighted mean.", "check_against_measurements": {"summary": "Against published spectra of 18 monolayers on clean conductors (such as those of Bruix et al.), hole barriers were 0.20 eV off (root mean square, and 0.64 at worst), and the change from one channel to another 0.13 eV off, while three monolayer transistors' electron barriers (Xing et al. and Liu et al.) were 0.16 to 0.63 eV under the calculated ones. The change from one contact to another is much less sure: in those spectra it was 0.23 eV off, no better than predicting no change (0.20), and in devices, mostly of thicker flakes that were calculated as one sheet, it was 0.34 eV off against 0.42, a gain that rests on one laboratory's series, with only 5 of 14 large calculated changes measured at half their size or more. One more measured contact gave no result, as its relaxation didn't settle. A later comparison, with one spectrum each of MoSSe, WSSe, PtTe₂, phosphorene, arsenene and PbI₂ (such as that of Sakano et al.), was worse: their hole barriers were 0.38 eV off (0.73 for phosphorene), and a change of channel 0.41 eV, against 0.73 for predicting none. Beyond those, only the dichalcogenides of Mo and W, PtSe₂, InSe and GaSe were compared. The other properties, the metallic compounds and most of the other contacts weren't.", "properties": {"electron barrier": {"bar": "missed, with an error of 0.23 eV in a change of contact in spectra, against 0.20 for predicting no change, though it met the bar in devices and, over all the spectra, for a change of channel", "least_change_taken_as_resolved": "0.45 eV"}, "hole barrier": {"bar": "missed, with an error of 0.23 eV in a change of contact in spectra, against 0.20 for predicting no change, though it met the bar in devices and, over all the spectra, for a change of channel", "least_change_taken_as_resolved": "0.45 eV"}}, "failed": {"a barrier's change between two contacts, against spectra": "an error in a change of 0.23 eV, against a bar of 0.40 and 0.20 for predicting no change, though it beat that against devices"}}, "limits": "This is an ideal, clean and static contact to an undoped sheet, unlike a metal that is evaporated straight onto one. The free sheet's edges are moved rigidly, which leaves out the contact's screening of the gap and the mixing of their states. Barriers read from transistors can be far lower. Only pure Fe, Co and Ni have spin, and no charge density wave is looked for, though a contact's free top layer can relax into one. The sheet can shift one thin slab's work function by up to about 0.3 eV.", "caution": "Some of these results are doubtful; see the notes after them.", "definitions": "The electron barrier is the sheet's conduction edge less the Fermi level, and the hole barrier the Fermi level less its valence edge. The spacing is between the two facing planes of atoms. The work of separation parts the two without letting either relax.", "free_sheet": {"structure": "1T", "lattice_A": [3.754, 3.754], "ionisation_energy_eV": 5.908, "electron_affinity_eV": 4.772}, "values": {"electron_barrier_eV": 0.403, "hole_barrier_eV": 0.733, "work_function_of_slab_underside_eV": 4.849, "vacuum_level_change_on_adding_sheet_eV": 0.207, "rigid_work_of_separation_J_per_m2": 1.397, "spacing_between_outer_planes_A": 2.089}, "cells": [{"contact_thickness": "6 planes", "contact_strains": [0.0134, -0.0347], "area_A2": 73.25, "weight": 0.5, "values": {"electron_barrier_eV": 0.405, "hole_barrier_eV": 0.731, "work_function_of_slab_underside_eV": 4.8, "vacuum_level_change_on_adding_sheet_eV": 0.262, "rigid_work_of_separation_J_per_m2": 1.434, "spacing_between_outer_planes_A": 2.097}, "largest_force_eV_per_A": 0.013, "structure_from_learned_potential": {"cell_A": [[3.754, 0.0, 0.0], [-0.0, 19.509, 0.0], [0.0, 0.0, 26.41]], "symbols": ["Hf", "Se", "Se", "Hf", "Se", "Se", "Hf", "Se", "Se", "Hf", "Se", "Se", "Hf", "Se", "Se", "Hf", "Se", "Se", "Pd", "Pd", "Pd", "Pd", "Pd", "Pd", "Pd", "Pd", "Pd", "Pd", "Pd", "Pd", "Pd", "Pd", "Pd", "Pd", "Pd", "Pd", "Pd", "Pd", "Pd", "Pd", "Pd", "Pd", "Pd", "Pd", "Pd", "Pd", "Pd", "Pd", "Pd", "Pd", "Pd", "Pd", "Pd", "Pd", "Pd", "Pd", "Pd", "Pd", "Pd", "Pd"], "positions_A": [[2.721, 12.691, 17.833], [2.725, 14.827, 19.41], [4.623, 13.791, 16.28], [4.606, 15.932, 17.863], [4.626, 18.135, 19.349], [6.464, 16.948, 16.245], [2.752, 19.147, 17.75], [2.698, 21.414, 19.121], [4.652, 20.127, 16.111], [4.551, 22.38, 17.49], [4.656, 24.585, 18.987], [6.408, 23.443, 15.884], [2.814, 25.628, 17.423], [2.716, 27.766, 19.041], [4.701, 26.782, 15.916], [4.568, 28.92, 17.557], [4.601, 30.984, 19.273], [6.428, 30.143, 16.105], [-0.03, -0.029, 13.962], [0.11, 2.744, 14.107], [-0.066, 5.602, 14.162], [-0.016, 8.414, 13.98], [0.022, 11.155, 13.981], [-0.005, 13.921, 13.986], [0.012, 16.702, 14.021], [1.88, 18.106, 12.589], [1.877, 1.42, 12.602], [1.902, 4.193, 12.632], [1.844, 6.945, 12.611], [1.892, 9.75, 12.574], [1.874, 12.538, 12.586], [1.875, 15.33, 12.599], [3.754, 16.722, 11.207], [3.754, 0.0, 11.207], [3.754, 2.787, 11.207], [3.754, 5.574, 11.207], [3.754, 8.361, 11.207], [3.754, 11.148, 11.207], [3.754, 13.935, 11.207], [1.877, 15.328, 9.767], [1.877, 18.115, 9.767], [1.877, 1.394, 9.767], [1.877, 4.18, 9.767], [1.877, 6.967, 9.767], [1.877, 9.754, 9.767], [1.877, 12.541, 9.767], [3.754, 13.935, 8.326], [3.754, 16.722, 8.326], [3.754, 0.0, 8.326], [3.754, 2.787, 8.326], [3.754, 5.574, 8.326], [3.754, 8.361, 8.326], [3.754, 11.148, 8.326], [1.877, 12.541, 7.0], [1.877, 15.328, 7.0], [1.877, 18.115, 7.0], [1.877, 1.394, 7.0], [1.877, 4.18, 7.0], [1.877, 6.967, 7.0], [1.877, 9.754, 7.0]]}, "structure_after_dft": {"cell_A": [[3.754, 0.0, 0.0], [-0.0, 19.509, 0.0], [0.0, 0.0, 26.41]], "symbols": ["Hf", "Se", "Se", "Hf", "Se", "Se", "Hf", "Se", "Se", "Hf", "Se", "Se", "Hf", "Se", "Se", "Hf", "Se", "Se", "Pd", "Pd", "Pd", "Pd", "Pd", "Pd", "Pd", "Pd", "Pd", "Pd", "Pd", "Pd", "Pd", "Pd", "Pd", "Pd", "Pd", "Pd", "Pd", "Pd", "Pd", "Pd", "Pd", "Pd", "Pd", "Pd", "Pd", "Pd", "Pd", "Pd", "Pd", "Pd", "Pd", "Pd", "Pd", "Pd", "Pd", "Pd", "Pd", "Pd", "Pd", "Pd"], "positions_A": [[2.783, 12.671, 17.823], [2.775, 14.81, 19.388], [4.656, 13.763, 16.25], [4.642, 15.905, 17.839], [4.664, 18.108, 19.327], [6.526, 16.925, 16.226], [2.797, 19.133, 17.738], [2.747, 21.401, 19.104], [4.685, 20.092, 16.093], [4.59, 22.364, 17.465], [4.695, 24.582, 18.94], [6.458, 23.414, 15.873], [2.87, 25.614, 17.355], [2.777, 27.714, 19.058], [4.733, 26.84, 15.906], [4.622, 28.913, 17.624], [4.652, 30.991, 19.291], [6.514, 30.112, 16.128], [0.005, -0.011, 13.926], [0.049, 2.769, 14.001], [-0.058, 5.61, 14.154], [0.0, 8.392, 13.929], [-0.023, 11.142, 13.941], [0.021, 13.919, 13.958], [-0.02, 16.706, 13.966], [1.882, 18.108, 12.588], [1.876, 1.411, 12.584], [1.889, 4.205, 12.614], [1.858, 6.944, 12.595], [1.883, 9.75, 12.567], [1.872, 12.539, 12.587], [1.875, 15.324, 12.595], [3.754, 16.722, 11.186], [3.754, 0.0, 11.186], [3.754, 2.787, 11.186], [3.754, 5.574, 11.186], [3.754, 8.361, 11.186], [3.754, 11.148, 11.186], [3.754, 13.935, 11.186], [1.877, 15.328, 9.785], [1.877, 18.115, 9.785], [1.877, 1.394, 9.785], [1.877, 4.18, 9.785], [1.877, 6.967, 9.785], [1.877, 9.754, 9.785], [1.877, 12.541, 9.785], [3.754, 13.935, 8.348], [3.754, 16.722, 8.348], [3.754, 0.0, 8.348], [3.754, 2.787, 8.348], [3.754, 5.574, 8.348], [3.754, 8.361, 8.348], [3.754, 11.148, 8.348], [1.877, 12.541, 7.044], [1.877, 15.328, 7.044], [1.877, 18.115, 7.044], [1.877, 1.394, 7.044], [1.877, 4.18, 7.044], [1.877, 6.967, 7.044], [1.877, 9.754, 7.044]]}}, {"contact_thickness": "7 planes", "contact_strains": [0.0134, -0.0347], "area_A2": 73.25, "weight": 0.5, "values": {"electron_barrier_eV": 0.401, "hole_barrier_eV": 0.735, "work_function_of_slab_underside_eV": 4.897, "vacuum_level_change_on_adding_sheet_eV": 0.153, "rigid_work_of_separation_J_per_m2": 1.359, "spacing_between_outer_planes_A": 2.081}, "largest_force_eV_per_A": 0.026, "structure_from_learned_potential": {"cell_A": [[3.754, 0.0, 0.0], [-0.0, 19.509, 0.0], [0.0, 0.0, 27.825]], "symbols": ["Hf", "Se", "Se", "Hf", "Se", "Se", "Hf", "Se", "Se", "Hf", "Se", "Se", "Hf", "Se", "Se", "Hf", "Se", "Se", "Pd", "Pd", "Pd", "Pd", "Pd", "Pd", "Pd", "Pd", "Pd", "Pd", "Pd", "Pd", "Pd", "Pd", "Pd", "Pd", "Pd", "Pd", "Pd", "Pd", "Pd", "Pd", "Pd", "Pd", "Pd", "Pd", "Pd", "Pd", "Pd", "Pd", "Pd", "Pd", "Pd", "Pd", "Pd", "Pd", "Pd", "Pd", "Pd", "Pd", "Pd", "Pd", "Pd", "Pd", "Pd", "Pd", "Pd", "Pd", "Pd"], "positions_A": [[2.728, 12.69, 19.246], [2.731, 14.826, 20.825], [4.631, 13.791, 17.693], [4.613, 15.931, 19.277], [4.633, 18.135, 20.762], [6.47, 16.948, 17.66], [2.759, 19.147, 19.164], [2.706, 21.414, 20.537], [4.66, 20.128, 17.524], [4.56, 22.38, 18.906], [4.662, 24.586, 20.401], [6.416, 23.442, 17.301], [2.819, 25.629, 18.837], [2.722, 27.765, 20.457], [4.706, 26.783, 17.331], [4.574, 28.92, 18.974], [4.608, 30.985, 20.688], [6.434, 30.14, 17.52], [-0.034, -0.031, 15.377], [0.104, 2.743, 15.517], [-0.064, 5.602, 15.576], [-0.018, 8.415, 15.392], [0.025, 11.156, 15.393], [-0.009, 13.921, 15.401], [0.015, 16.701, 15.434], [1.88, 18.105, 14.009], [1.875, 1.419, 14.02], [1.902, 4.193, 14.052], [1.844, 6.944, 14.03], [1.892, 9.75, 13.993], [1.873, 12.538, 14.005], [1.875, 15.329, 14.018], [3.754, 16.722, 12.612], [3.754, 0.0, 12.612], [3.754, 2.787, 12.612], [3.754, 5.574, 12.612], [3.754, 8.361, 12.612], [3.754, 11.148, 12.612], [3.754, 13.935, 12.612], [1.877, 15.328, 11.193], [1.877, 18.115, 11.193], [1.877, 1.394, 11.193], [1.877, 4.18, 11.193], [1.877, 6.967, 11.193], [1.877, 9.754, 11.193], [1.877, 12.541, 11.193], [3.754, 13.935, 9.771], [3.754, 16.722, 9.771], [3.754, 0.0, 9.771], [3.754, 2.787, 9.771], [3.754, 5.574, 9.771], [3.754, 8.361, 9.771], [3.754, 11.148, 9.771], [1.877, 12.541, 8.329], [1.877, 15.328, 8.329], [1.877, 18.115, 8.329], [1.877, 1.394, 8.329], [1.877, 4.18, 8.329], [1.877, 6.967, 8.329], [1.877, 9.754, 8.329], [3.754, 11.148, 7.0], [3.754, 13.935, 7.0], [3.754, 16.722, 7.0], [3.754, 19.509, 7.0], [3.754, 2.787, 7.0], [3.754, 5.574, 7.0], [3.754, 8.361, 7.0]]}, "structure_after_dft": {"cell_A": [[3.754, 0.0, 0.0], [-0.0, 19.509, 0.0], [0.0, 0.0, 27.825]], "symbols": ["Hf", "Se", "Se", "Hf", "Se", "Se", "Hf", "Se", "Se", "Hf", "Se", "Se", "Hf", "Se", "Se", "Hf", "Se", "Se", "Pd", "Pd", "Pd", "Pd", "Pd", "Pd", "Pd", "Pd", "Pd", "Pd", "Pd", "Pd", "Pd", "Pd", "Pd", "Pd", "Pd", "Pd", "Pd", "Pd", "Pd", "Pd", "Pd", "Pd", "Pd", "Pd", "Pd", "Pd", "Pd", "Pd", "Pd", "Pd", "Pd", "Pd", "Pd", "Pd", "Pd", "Pd", "Pd", "Pd", "Pd", "Pd", "Pd", "Pd", "Pd", "Pd", "Pd", "Pd", "Pd"], "positions_A": [[2.774, 12.676, 19.242], [2.763, 14.814, 20.81], [4.647, 13.768, 17.671], [4.63, 15.906, 19.259], [4.653, 18.116, 20.743], [6.513, 16.924, 17.642], [2.788, 19.128, 19.148], [2.729, 21.41, 20.497], [4.677, 20.085, 17.499], [4.569, 22.36, 18.857], [4.688, 24.583, 20.326], [6.434, 23.419, 17.262], [2.865, 25.617, 18.748], [2.767, 27.714, 20.456], [4.731, 26.852, 17.304], [4.611, 28.924, 19.031], [4.641, 30.991, 20.708], [6.499, 30.125, 17.538], [0.001, -0.022, 15.338], [0.069, 2.756, 15.439], [-0.06, 5.614, 15.59], [-0.009, 8.403, 15.342], [-0.02, 11.15, 15.36], [0.019, 13.921, 15.376], [-0.019, 16.701, 15.387], [1.882, 18.105, 13.994], [1.877, 1.414, 13.993], [1.893, 4.206, 14.026], [1.855, 6.94, 14.006], [1.883, 9.753, 13.974], [1.871, 12.54, 13.995], [1.875, 15.324, 14.003], [3.754, 16.722, 12.599], [3.754, 0.0, 12.599], [3.754, 2.787, 12.599], [3.754, 5.574, 12.599], [3.754, 8.361, 12.599], [3.754, 11.148, 12.599], [3.754, 13.935, 12.599], [1.877, 15.328, 11.192], [1.877, 18.115, 11.192], [1.877, 1.394, 11.192], [1.877, 4.18, 11.192], [1.877, 6.967, 11.192], [1.877, 9.754, 11.192], [1.877, 12.541, 11.192], [3.754, 13.935, 9.788], [3.754, 16.722, 9.788], [3.754, 0.0, 9.788], [3.754, 2.787, 9.788], [3.754, 5.574, 9.788], [3.754, 8.361, 9.788], [3.754, 11.148, 9.788], [1.877, 12.541, 8.359], [1.877, 15.328, 8.359], [1.877, 18.115, 8.359], [1.877, 1.394, 8.359], [1.877, 4.18, 8.359], [1.877, 6.967, 8.359], [1.877, 9.754, 8.359], [3.754, 11.148, 7.046], [3.754, 13.935, 7.046], [3.754, 16.722, 7.046], [3.754, 19.509, 7.046], [3.754, 2.787, 7.046], [3.754, 5.574, 7.046], [3.754, 8.361, 7.046]]}}], "notes_on_the_results": {"notes": ["the sheet is chemically bound, by over 1 J/m², so mixed states may lie in its gap, and the barriers only say where the free sheet's edges would lie"]}, "run_times": ["starting structure from the learned potential PET-MAD, 2 runs (60 to 67 atoms): 57 to 70 s each on 16 vCPUs (AMD EPYC).", "r²SCAN+rVV10 relaxation in our DFT code, 2 runs (60 to 67 atoms): 659 to 706 s each on 16 vCPUs (AMD EPYC).", "r²SCAN+rVV10 single point in our DFT code, 2 runs (60 to 67 atoms): 244 to 325 s each on 16 vCPUs (AMD EPYC).", "r²SCAN+rVV10 single points on the whole and its two parts in our DFT code, 2 runs (60 to 67 atoms): 445 to 725 s each on 16 vCPUs (AMD EPYC)."]}